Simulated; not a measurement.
{"formula": "SnCl2·2H2O", "space_group": "P2_1/c", "property": "lattice thermal conductivity", "of": {"temperature_K": 300}, "method": {"name": "the phonons' Boltzmann equation with three-phonon, four-phonon and isotope scattering, and wave-like tunnelling between branches, on forces from r²SCAN+rVV10", "program": "The DFT code, phono3py 4.13 and FourPhonon 1.3, with our own scripts for the force constants", "known_error": "In our tests near 300 K, some in PBEsol, crystals that were too anharmonic for this method or had imaginary modes came out at 0.3 to 4 times the measured value."}, "notes": ["The crystal is taken as perfectly ordered, and any mixing of its elements on one kind of site, as in a solid solution, would usually lower the conductivity, and greatly if their masses differ widely.", "An element's sites are numbered in the order in which the structure lists them.", "Wavevectors q are in the reciprocal axes of the conventional cell.", "The values leave out spin–orbit coupling.", "The remaining notes are on the crystal's structure and ground state.", "In a crystal of molecules, the gap in r²SCAN+rVV10 was typically 35 to 45% narrower than by G₀W₀ in our tests."], "caution": "Some of these results are doubtful; see the notes after them.", "values": {"conductivity_W_per_m_K": null}, "structure": {"cell": {"a": 8.937, "b": 7.109, "c": 8.811, "beta": 113.43}, "sites": [["Sn", "4e", 0.1231, 0.2481, 0.473], ["O", "4e", 0.395, 0.1678, 0.0891], ["O", "4e", 0.4326, 0.7025, 0.5944], ["H", "4e", 0.3432, 0.7111, 0.038], ["H", "4e", 0.4013, 0.0279, 0.0983], ["H", "4e", 0.4528, 0.1984, 0.0157], ["H", "4e", 0.4905, 0.7476, 0.2067], ["Cl", "4e", 0.1962, 0.5007, 0.2061], ["Cl", "4e", 0.2244, 0.008, 0.324]], "relaxed_in": "r²SCAN+rVV10", "starting_structure": "a calculated one from the Materials Project"}, "ground_state": {"method": "r²SCAN+rVV10", "program": "dft", "energy_above_hull_meV_per_atom": 0, "magnetic_order": "none"}, "notes_on_the_results": {"notes": ["The conductivity isn't settled, since the calculation gives its phonons a mean width of 16.3% of their frequencies, counting none as over 100%, which is too wide for the method, whose limit is 8%. That width may be the method's error, since the crystal has stiff bonds, with phonons up to 3634 cm⁻¹, and where such bonds swing, as in a molecular ion, this method can overstate four-phonon scattering. Without four-phonon scattering, whose calculated rates are unsure once they are so high, the mean width would be 5.3%. The fitted force constants give no imaginary phonon.", "Much of the heat would pass by tunnelling between modes, which this method overestimates in a crystal of weakly bound layers, chains or molecules. The solution itself came to 0.90 W/(m K), as a mean over directions. That and the figures below may be far off, and count as no values. In our tests, crystals that were too anharmonic mostly came out at 0.4 to 0.9 times their measured conductivities, but CuI at 4 times. The force constants were fitted to the forces in 70 randomly displaced supercells, with Born charges found by perturbation theory with r²SCAN.", "By direction, the solution came to 0.75 W/(m K) along a, 0.86 along b and 1.00 along c, and its principal values are 0.75, 0.86 and 1.08. The lowest lies 7° from a. The lowest isn't settled, since much of it is tunnelling between modes, which this method overestimates across weakly bound layers or chains. The middle principal value, 0.86, may be too high, since 63% of it is tunnelling between modes, which this method overestimates across weakly bound chains or molecules.", "The heat capacity is 1.76 MJ/(m³ K). In displacements as large as classical thermal motion's, the cubic forces are 22% of the harmonic ones. The strongest bonds set that figure, which says little of a loosely held atom. Over all the modes, most of which carry little heat, the phonons' widths are on average 16.3% of their frequencies, and would be 5.3% without four-phonon scattering. Four-phonon collisions make 23% of the scattering of those that carry the heat.", "Half of the heat is carried by phonons below 29 cm⁻¹, and nine tenths below 144, in a spectrum that reaches 3634 and whose widest gap runs from 1701 to 3052. Half is carried by free paths of over 5.9 nm, in modes that hold 0.93% of the heat capacity. Half is carried by phonons that are faster than 1.5 km/s, and half by those that live longer than 3.7 ps. These medians follow whichever modes still carry the heat, so more scattering can raise them.", "By frequency, in steps of 25 cm⁻¹ from zero, the shares of the heat are 34, 42, 6, 3, 2, 3, 1, 1, 2 and 1%, with 5% above 250. By branch, counted from the lowest at each wavevector, the first 6 carry 24, 24, 19, 6, 2 and 2%, and the other 102 together 23%.", "These are the 8 modes with the largest shares of the heat on this mesh of 125 wavevectors, each with its number of equivalent wavevectors, its frequency, speed and lifetime, and their joint share: branch 3 at q = (1/5, 0, 0), ×2, 23 cm⁻¹, 2.7 km/s, 10 ps, 4.8%; branch 3 at q = (0, 1/5, 0), ×2, 29 cm⁻¹, 2.5 km/s, 6.7 ps, 3.3%; branch 3 at q = (1/5, 0, −1/5), ×2, 25 cm⁻¹, 2.7 km/s, 5.6 ps, 2.8%; branch 1 at q = (0, 1/5, 1/5), ×4, 21 cm⁻¹, 1.8 km/s, 6.7 ps, 2.6%; branch 3 at q = (0, 0, 1/5), ×2, 28 cm⁻¹, 3.0 km/s, 4.3 ps, 2.5%; branch 2 at q = (0, 0, 1/5), ×2, 16 cm⁻¹, 1.9 km/s, 11 ps, 2.5%; branch 2 at q = (0, 1/5, 0), ×2, 20 cm⁻¹, 2.0 km/s, 7.4 ps, 2.4%; branch 1 at q = (1/5, 1/5, 0), ×4, 19 cm⁻¹, 1.3 km/s, 10 ps, 2.2%. The modes nearest Γ also stand for the longer waves that the mesh misses, so their shares, and those of the lowest frequencies, depend on the mesh. The four-phonon rates are sampled at random, so the lifetime and share of a mode that is scattered mostly that way can be far off.", "It would be 16% higher without four-phonon scattering, the same with one isotope of each element, and the same by relaxation times, which treat every collision as resisting the flow. Tunnelling between modes gives 62% of it, or 0.56 W/(m K), which is left out of the shares of the heat above. Our own correction for the longest sound waves, which phono3py's mesh samples poorly, gives 7% of the conductivity. In grains of 100 nm, whose walls scatter every phonon, it is 0.87 W/(m K), or 97% as much. That includes 0.56 W/(m K) of tunnelling, which was calculated again with the walls' scattering added to the modes' widths. Of the heat in those grains, tunnelling aside, half is carried below 31 cm⁻¹ and nine tenths below 149, and the lowest three branches carry 65%. Tunnelling isn't calculated again for the mean values without four-phonon scattering and with one isotope of each element, but is held at 0.56 W/(m K).", "By the fitted force constants, the lowest optical mode at Γ is 38 cm⁻¹, moving the atoms mostly along c, with 82% of its kinetic energy on Sn and 13% on Cl; and the lowest mode of the waves that double the cell, at q = (1/2, 0, 0), is 26 cm⁻¹, moving the atoms mostly along c, with 55% of its kinetic energy on Sn, 30% on Cl (17% on Cl2 and 13% on Cl1) and 14% on O. Under 40 cm⁻¹ the fit can be off by tens of cm⁻¹, and can hide a weak instability. A mode can be low because its atoms are heavy, so these shares needn't show which atom is held most loosely.", "At 300 K its phonons are strongly damped. Heat then also shifts their frequencies, which is left out, and can change the value by a third or more. The widths and the four-phonon share may be too high, and the conductivity too low, since the crystal has stiff bonds, with phonons up to 3634 cm⁻¹, and where such bonds swing, as in a molecular ion, this method can overstate four-phonon scattering. Hydrogen's zero-point motion is large, and its effect on the force constants is left out. In our test, r²SCAN gave LiH 1.5 times its measured conductivity, and NaH 3 times a pressed pellet's.", "A separate calculation of its harmonic spectrum, by frozen waves, found no imaginary mode at its own wavevectors."]}, "run_times": {"this_property": ["Drawing of randomly displaced supercells: 4 s on 4 vCPUs (AMD EPYC).", "r²SCAN+rVV10 single point, 74 runs: from 8 s (144 atoms, 2 k-points) to 52 s (180 atoms, 4 k-points) on 16 vCPUs (Intel Xeon), summing to 25 min.", "r²SCAN DFPT permittivity and Born charges with their ground state (36 atoms, 24 k-points, further k-points of its own for the field's response): 25 s on 16 vCPUs (Intel Xeon).", "phono3py and FourPhonon, phonon Boltzmann transport with three-phonon scattering and randomly sampled four-phonon processes, after a fit of force constants to given forces (36 atoms, 125 three-phonon q-points): 13 min on 16 vCPUs (AMD EPYC).", "Together these used 10 vCPU-hours."]}}